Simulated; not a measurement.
{"formula": "KCrV2O7", "space_group": "P2/c", "property": "surface energy and band edges", "of": {"face": "(2 1 0)", "termination": "O, with O at 0.09 Å and O at 0.25 Å beneath it as cut"}, "method": {"name": "r²SCAN+U (U = 1 eV on Cr and 1 eV on V) on a slab, with HSE06 for the band edges that are marked so", "program": "dft", "known_error": "Magnets with a gap are untested, and on ten faces of other crystals ionisation energies were on average 0.8 eV too low in r²SCAN and 0.4 eV off in HSE06, and up to 1.7 and 1.1 too low. No slab in those tests had a U."}, "notes": ["The slab was started in the crystal's magnetic order, and no other was tried at the face.", "The band edges are the crystal's own, and leave out the face's states in the gap.", "The moments are sizes, for each element's outermost atoms, however deep those lie. Each is within a sphere whose radius is about 0.4 of its atom's shortest bond, so a change in that bond at the face changes the value by that alone.", "With a U, the d or f electrons at a face may have several states, and no other was sought.", "The slab is bare and stoichiometric. A learned potential (PET-OMat) chose its cut and starting positions, from which r²SCAN+U relaxed it, with its middle held. A reconstruction may have been missed.", "The remaining notes are on the crystal's structure and ground state.", "In our tests on oxides, the gap in r²SCAN with a U missed measured ones by 0.5 eV on average, and was about as often too wide as too narrow.", "r²SCAN+U can choose the wrong magnetic order, or give one to a crystal that really has none."], "caution": "The crystal's structure or ground state is in some doubt; see the notes after the results.", "structure": {"cell": {"a": 8.107, "b": 4.846, "c": 6.859, "beta": 101.44}, "sites": [["K", "2e", 0, 0.3966, 0.25], ["Cr", "2b", 0.5, 0.5, 0], ["V", "4g", 0.3237, 0.0023, 0.1225], ["O", "2f", 0.5, 0.7138, 0.25], ["O", "4g", 0.1424, 0.1302, 0.6195], ["O", "4g", 0.2875, 0.3223, 0.0193], ["O", "4g", 0.3842, 0.1594, 0.3869]], "relaxed_in": "r²SCAN+U (U = 1 eV on Cr and 1 eV on V)", "starting_structure": "a calculated one from the Materials Project", "slab": {"atoms": 132, "thickness_A": 18.4, "surface_cell": {"a": 6.86, "b": 12.64, "gamma": 97.3}}}, "values": {"surface_energy_J_per_m2": 0.73, "ionisation_energy_eV": 6.97, "electron_affinity_eV": 5.11, "ionisation_energy_hse06_eV": 7.86, "electron_affinity_hse06_eV": 4.76, "gap_at_face_eV": 1.41, "filled_surface_states_above_valence_top_eV": 0.44, "tensile_surface_stress_averaged_over_directions_N_per_m": 0.8, "outer_atoms_move_out_from_slab_middle_A": {"O": 0.07}, "moment_within_spheres_of_topmost_atoms_μB": {"Cr": 2.33}, "their_moment_within_spheres_in_the_crystal_μB": {"Cr": 2.38}}, "ground_state": {"method": "r²SCAN+U", "program": "dft", "energy_above_hull_meV_per_atom": 2, "magnetic_order": "ferromagnetic", "kind_of_order_is_decided_in_this_method": false}, "notes_on_the_results": {"notes": ["The cut breaks 14.0 K–O (2.79 to 3.28 Å), 7.0 V–O (2.07 to 2.50 Å) and 4.7 Cr–O (1.95 to 1.98 Å) bonds per nm², for the two new faces together.", "The remaining notes are on the crystal's structure and ground state.", "The magnetic order is undecided, since the lowest states are too close to rank with confidence."]}, "run_times": {"this_property": ["The learned potential PET-OMat, first guess at the structure, which DFT may not use (22 atoms): 13 s on 4 vCPUs (Intel Xeon).", "The learned potential PET-OMat, screening and relaxations of candidate slabs, 4 runs: from 2.3 min (at most 96 atoms, 1 face) to 7.5 min (at most 96 atoms, 15 faces) on 16 vCPUs, summing to 19 min.", "r²SCAN+U relaxation in a fixed cell (44 atoms, 12 k-points, spin-polarised, cell with vacuum, 6 steps): 5 s on one H100 GPU.", "r²SCAN+U relaxation in a fixed cell, 5 runs (spin-polarised, cell with vacuum): from 90 s (132 atoms, 4 k-points, 6 steps) to 3.9 min (132 atoms, 6 k-points, 5 steps) on 16 vCPUs, summing to 12 min.", "r²SCAN+U single point, 2 runs (spin-polarised): 35 s (22 atoms, 60 k-points) and 3.0 min (44 atoms, 15 k-points, cell with vacuum) on 4 vCPUs (Intel Xeon Platinum 8488C).", "r²SCAN+U single point, 10 runs (spin-polarised): from 7 s (22 atoms, 54 k-points) to 3.4 min (132 atoms, 6 k-points, cell with vacuum) on 16 vCPUs, summing to 14 min.", "r²SCAN+U single point with band energies, 4 runs (spin-polarised): from 10 s (22 atoms, 45 k-points, bands at 1 k-point) to 9.1 min (132 atoms, 6 k-points, bands at 14 k-points, cell with vacuum) on 16 vCPUs, summing to 16 min.", "HSE06 single point with band energies (22 atoms, 45 k-points, bands at 9 k-points, spin-polarised): 89 s on 16 vCPUs (Intel Xeon).", "HSE06 single point, 3 runs (spin-polarised, cell with vacuum): from 69 s (44 atoms, 6 k-points) to 3.5 min (88 atoms, 4 k-points) on 16 vCPUs (AMD EPYC), summing to 6.5 min.", "Together these used 18 vCPU-hours and 5 s of an H100.", "These runs were for 3 cuts of its faces together."]}}